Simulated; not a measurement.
{"formula": "VF3", "space_group": "P2_1/c", "property": "refractive index and optical absorption", "method": {"name": "r²SCAN+U by independent particles, moved to HSE06's gap, without excitons, local fields, phonons or spin–orbit coupling", "program": "dft", "known_error": "We have no test on magnets, and in our tests on 54 other crystals with direct gaps over 1.2 eV, it missed the refractive index measured below the gap by 3% on average."}, "notes": ["The onsets share the error of HSE06's gap. In our tests on 44 magnetic insulators of 3d metals, HSE06 missed the measured gap, mostly an edge of absorption, by 0.7 eV on average, and was usually too wide.", "The remaining notes are on the crystal's structure and ground state.", "In our tests on five chlorides and bromides, the gap in r²SCAN with a U was up to 1.5 eV too narrow. We have tested no fluoride, whose gap may be several eV too narrow.", "r²SCAN+U can choose the wrong magnetic order, or give one to a crystal that really has none.", "With a U, an order of the d orbitals can distort a crystal far more than it really does."], "caution": "Some of these results are doubtful; see the notes after them.", "structure": {"cell": {"a": 7.448, "b": 5.143, "c": 5.358, "beta": 90.32}, "sites": [["V", "2a", 0, 0, 0], ["V", "2b", 0.5, 0, 0], ["F", "4e", 0.049, 0.1859, 0.302], ["F", "4e", 0.2505, 0.5999, 0.4775], ["F", "4e", 0.4489, 0.1946, 0.311]], "relaxed_in": "r²SCAN+U (U = 1 eV on V)", "starting_structure": "a calculated one from the Materials Project"}, "values": {"refractive_index_at_long_wavelengths": 1.62, "electronic_permittivity": 2.63, "refractive_index_at_589_nm": 1.68, "refractive_index_at_589_nm_by_polarisation": {"at 29° from c": 1.67, "along b": 1.67, "at 29° from a": 1.69}, "birefringence_at_long_wavelengths": 0.022, "birefringence_at_589_nm": 0.025, "abbe_number": 11, "onset_of_direct_absorption_at_1_per_μm_eV": 3.18, "onset_above_band_gap_eV": 0.3, "onset_of_direct_absorption_at_10_per_μm_eV": 3.29, "direct_absorption_at_589_nm_per_μm": 0, "efficiency_of_an_ideal_solar_cell_0.5_μm_thick_by_direct_absorption_percent": 3.0}, "measured": ["Measured on VF3 (R-3c): refractive index 1.536 (at 589 nm, in the basal plane).", "Measured on VF3 (R-3c): refractive index 1.544 (at 589 nm, along c)."], "ground_state": {"method": "r²SCAN+U", "program": "dft", "energy_above_hull_meV_per_atom": 0, "magnetic_order": "ferromagnetic"}, "notes_on_the_results": {"notes": ["Every transition is moved up by 1.67 eV, which makes the least direct gap 2.88 eV, as in HSE06. That is also its band gap.", "The transition across r²SCAN+U's least direct gap, at Γ, is forbidden or nearly so: its Kane energy 2|p|²/m is under 0.01 eV. No transition at that point up to 3.0 eV higher has a mean Kane energy of 1 eV.", "Direct absorption that is under 1 per μm, but can still matter in a thick piece, begins at the least direct gap of 2.88 eV.", "The polarisations' onsets lie close together: their spread, from where one reaches 1 per μm to where all do, is 0.03 eV.", "Up to 10 eV, the mean ε₂, smoothed by 0.1 eV, has peaks of 2.4 at 3.5 eV, 0.42 at 5.2 eV, 1.3 at 7.3 eV and 1.7 at 8.6 eV.", "Sunlight (AM1.5G) offers 2.5 mA/cm² above the band gap of 2.88 eV, of which a film 500 nm thick on a mirror, with no reflection at its front, absorbs 1.3. With only the radiative loss of a perfect absorber with that gap, a film's efficiency would be 3.0%. That is as uncertain as the absorption near the edge.", "The shift exceeds the gap that it corrects, so the strength of the absorption near the edge is uncertain. Where that absorption is strong, the index is uncertain too, even at long wavelengths. In a magnet one shift for all transitions is crude, and those within an ion's own shell, which colour many such crystals, are missing.", "The remaining notes are on the crystal's structure and ground state.", "The crystal's structure is within 0.1 Å of space group Pnma.", "The crystal's relaxation began in space group Pnma with 16 atoms in the primitive cell, and didn't keep that symmetry."]}, "run_times": {"this_property": ["HSE06 single point (16 atoms, 32 k-points, spin-polarised): 49 s on 16 vCPUs (AMD EPYC).", "r²SCAN+U single point with independent-particle optics (16 atoms, 256 k-points, 138 bands, k·p interpolation between the k-points, spin-polarised): 61 s on 16 vCPUs (AMD EPYC).", "r²SCAN+U single point with independent-particle optics (16 atoms, 256 k-points, 1 k-point for the optics, 41 empty bands, spin-polarised): 65 s on 16 vCPUs (AMD EPYC).", "Together these used 47 vCPU-minutes."]}}